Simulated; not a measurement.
{"formula": "Mg2AsI", "space_group": "R-3m", "property": "spin–orbit splittings at the band edges", "method": {"name": "r²SCAN with spin–orbit coupling", "program": "dft", "known_error": "In our tests on 11 semiconductors with no atom heavier than tellurium, r²SCAN's split-off energies were typically 5% under the measured ones (in Carrier and Wei, arXiv:cond-mat/0403409), while its gaps are usually too narrow, and its spin splittings have had only one test against measurement (Sakano et al., arXiv:1205.3005)."}, "notes": ["The bands, and so the gap, were made self-consistent with spin–orbit coupling, with no atom moved.", "The crystal has an inversion, which with time reversal keeps every level twofold, so no band's spins are split.", "Coordinates of k are in the reciprocal axes of the conventional cell."], "caution": "The crystal's structure or ground state is in some doubt; see the notes after the results.", "values": {"r²SCAN_gap_without_the_coupling_eV": 1.1, "r²SCAN_gap_with_the_coupling_eV": 1.0, "valence_top_at": "Γ", "conduction_bottom_at": "zone-boundary point k = (0, 0.5, 1)", "valence_spin_splitting_meV": 0, "valence_spin_splitting_coefficient_α_eV_Å": 0, "conduction_spin_splitting_meV": 0, "conduction_spin_splitting_coefficient_α_eV_Å": 0}, "structure": {"cell": {"a": 4.076, "c": 20.617}, "sites": [["Mg", "6c", 0, 0, 0.2744], ["As", "3a", 0, 0, 0], ["I", "3b", 0, 0, 0.5]], "relaxed_in": "r²SCAN+rVV10", "starting_structure": "a calculated one from the Alexandria database"}, "ground_state": {"method": "r²SCAN+rVV10", "program": "dft", "energy_above_hull_meV_per_atom": 68, "magnetic_order": "none"}, "notes_on_the_results": {"notes": ["Without the coupling, neither edge is a threefold level that lies clear of the other bands, so no split-off energy is given.", "The remaining notes are on the crystal's structure and ground state.", "At its size, the gap in r²SCAN+rVV10 is typically 20 to 40% too narrow, by our tests, and can be under half the real one."]}, "run_times": {"this_property": ["r²SCAN single point, 2 runs (4 atoms): 4 s (108 k-points) and 6 s (400 k-points) on 4 vCPUs (Intel Xeon).", "r²SCAN single point with band energies, 2 runs (4 atoms, 108 k-points): 7 s (bands at 68 k-points) and 7 s (bands at 8 k-points) on 4 vCPUs (Intel Xeon).", "r²SCAN+SOC single point with band energies (4 atoms, 108 k-points, with a search for the band edges over many further k-points): 5 s on 16 vCPUs (Intel Xeon).", "Together these used 2.9 vCPU-minutes."]}}